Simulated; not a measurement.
{"title": "Diffusion of Nb through ZrB₂, by Zr vacancies", "series": ["Guests in ZrB₂, on the Zr site", "Nb in conducting borides, oxides and phosphides, on a metal's site"], "method": "Plane-wave PAW DFT in our DFT code, in a neutral periodic cell of the ideal crystal, of fixed size, at 0 K, with no zero-point energy or spin–orbit coupling. The learned potential PET-OMat-S 1.0 proposed starting structures, and gives none of the values. r²SCAN relaxed them with quicker settings: a 2×2×2 k-mesh, a smearing of 0.2 eV, coarser grids, larger cores for a host's late metals, and plane waves that fade out around 390 eV. r²SCAN's energies are single points at those structures, on a 5×5×5 mesh (interpolated from a coarser one) with that cutoff at 390 eV and a search for lower electronic and magnetic states, and are extrapolated from a smearing of 0.1 eV to none. PBEsol, RPBE and optB86b-vdW gave single points on the coarse mesh, with spin only where r²SCAN has moments and with those structures stretched to each one's own lattice, and take r²SCAN's correction for the mesh.", "search": "The potential found 8 forms and tried 28 paths between them. r²SCAN then made 9 relaxations, screened the saddles that could matter by single points, and made 3 climbing-image elastic bands, from bent starts. No saddle's vibrations were calculated. The search allows one vacancy, within 5.8 Å of the guest, and at most one host atom on a wrong site, so it leaves out clusters of vacancies. This is diffusion through the perfect lattice, while in a real film grain boundaries are often much faster.", "definitions": "The migration barrier is the highest saddle of the lowest path found on which the guest can travel without end, over the defect's lowest form. The pair has to travel as a whole, so the vacancy must also get round the guest, or leave it and come back. A binding energy is positive where the two attract. The activation energies are the highest saddle over the lone guest on its site, with and without the cost of making the vacancy, and hold at low temperature while few guests are paired. But where a vacancy costs less than the binding energy, most guests on these sites are paired in equilibrium, so the one with equilibrium vacancies counts from the pair, and equals the migration barrier. Clusters aren't allowed for. A guest that prefers another sort of site has to pay that difference too. A removed host atom goes to a reservoir at either of two limits. Each is where the host meets that pure element (hexagonal close-packed Zr; α-rhombohedral B) or, if that comes first, where the other element's vacancies cost nothing. Each method has its own limits, which are named as in r²SCAN. These are outer bounds, which ignore antisites, the host's other compounds and any that the guest would form. A relaxation volume is by how much the defect would swell the crystal at a fixed shape (which the bulk modulus also assumes), and directions are on the conventional cell's three axes.", "known_errors": "Against measurements, the main method's activation energies with equilibrium vacancies, taken at a pure element's chemical potential or midway between the two and not at these records' narrower limits, were 51% off on average (2.25 eV, and at worst 101% too high, for Mo in MoSi₂) for 10 cases in TiC, ZrC, NbC, NiAl, MoSi₂, TiSi₂, CoSi₂ and TiN, and 9 were too high. That misses our mark for the values. The other functionals erred alike. The cell's size and the search's limits explain a part. The rest, which wasn't tested, is probably that real samples are off stoichiometry, and diffuse by clusters of defects or along boundaries. So diffusion in a real film may be many decades faster. The barrier wasn't checked apart from the other terms. In tests, a final mesh 1.6 times as dense moved 9 barriers by 0.01 eV on average (0.4% of their size, and 0.03 eV at most), and 21 vacancies' formation energies by 0.03 eV on average (1.4% of their size, and 0.13 eV at most). Cells of twice the size moved 14 barriers by 0.09 eV on average (3.0% of their size, and 0.39 eV at most), and 12 vacancies' formation energies by 0.07 eV on average (2.3% of their size, and 0.29 eV at most). VASP in our DFT code's place moved 7 barriers by 0.01 eV on average (0.3% of their size, and 0.02 eV at most), and 4 vacancies' formation energies by 0.01 eV on average (0.3% of their size, and 0.02 eV at most). The search can miss a lower path or form. Of 53 routes that a test searched again, twice as hard and with other potentials, 4 ended with a saddle or a resting form over 0.1 eV lower, and 2 with one that much higher, by up to 23% of the barrier. Binding energies are less sure in proportion. The denser mesh moved 7 of them by 0.03 eV on average (9% of their size, and 0.06 eV at most), and the larger cells moved 10 by 0.04 eV (10%, and 0.14 eV at most).", "host": {"name": "ZrB₂", "structure": "AlB₂ type", "space_group": "P6/mmm (191)", "r²SCAN lattice constants, Å": [3.168, 3.168, 3.551], "r²SCAN bulk modulus, GPa": 243, "supercell": "192 sites, at least 12.67 Å from their images", "formation energy, eV per atom": {"r²SCAN": -1.07, "PBEsol": -1.08, "RPBE": -1.0, "optB86b-vdW": -1.05}, "r²SCAN mean Bader charges, e": {"Zr": 1.65, "B": -0.83}, "r²SCAN chemical potentials, in eV from the pure elements'": {"Zr-rich": {"Zr": 0.0, "B": -1.6}, "B-rich": {"Zr": -3.2, "B": 0.0}}}, "values": {"migration barrier, eV": {"r²SCAN": 6.67, "PBEsol": 6.89, "RPBE": 6.51, "optB86b-vdW": 6.65}, "vacancy's formation energy, eV": {"against pure Zr": {"r²SCAN": 5.22, "PBEsol": 5.71, "RPBE": 5.01, "optB86b-vdW": 5.39}, "Zr-rich": {"r²SCAN": 5.22, "PBEsol": 5.71, "RPBE": 5.01, "optB86b-vdW": 5.39}, "B-rich": {"r²SCAN": 2.02, "PBEsol": 2.47, "RPBE": 2.02, "optB86b-vdW": 2.24}}, "activation energy with equilibrium vacancies, eV": {"Zr-rich": {"r²SCAN": 11.56, "PBEsol": 12.26, "RPBE": 11.18, "optB86b-vdW": 11.71}, "B-rich": {"r²SCAN": 8.36, "PBEsol": 9.02, "RPBE": 8.2, "optB86b-vdW": 8.55}}, "binding energy of the lowest pair, eV": {"r²SCAN": 0.34, "PBEsol": 0.34, "RPBE": 0.33, "optB86b-vdW": 0.34}, "activation energy at a fixed concentration of vacancies, eV": {"r²SCAN": 6.34, "PBEsol": 6.55, "RPBE": 6.18, "optB86b-vdW": 6.31}, "r²SCAN binding energy of a pair 5.49 Å apart, partly with the quicker settings, eV": 0.13, "the path's highest hop that moves the guest": {"in which": "the guest moves 3.1 Å", "its top over the lowest pair, eV": {"r²SCAN": 6.67, "PBEsol": 6.89, "RPBE": 6.51, "optB86b-vdW": 6.65}}, "directions": "That barrier is for travel within the (0 0 1) plane or any equivalent. A vacancy that goes further than 5.8 Å from the guest wasn't tried, and might open more directions at that barrier.", "migration barrier in all three dimensions (an upper bound), eV": {"r²SCAN": 8.36, "PBEsol": 8.55, "RPBE": 8.0, "optB86b-vdW": 8.35}, "agreement": "r²SCAN, PBEsol, RPBE and optB86b-vdW put the migration barrier from 6.51 to 6.89 eV, a spread of 6% of r²SCAN's value."}, "rates": {"about": "Each is log₁₀ of a rate in s⁻¹, as ν exp(−E/kT) with that functional's energy. ν is 5.9 THz, the frequency in a sine-shaped well of the limiting hop's r²SCAN height, length and mass. That leaves out the entropy and the number of equivalent hops, which can add two or more decades, and an error of 0.1 eV is 0.75 decades at 400 °C.", "one pair's passages over the highest saddle": {"100 °C": {"r²SCAN": -77.4, "PBEsol": -80.3, "RPBE": -75.1, "optB86b-vdW": -77.0}, "400 °C": {"r²SCAN": -37.2, "PBEsol": -38.8, "RPBE": -36.0, "optB86b-vdW": -37.0}, "800 °C": {"r²SCAN": -18.6, "PBEsol": -19.6, "RPBE": -17.8, "optB86b-vdW": -18.4}}}, "the lowest form, in r²SCAN": {"form": "The guest is on a site of Zr, 0.03 Å from its centre. Empty site: Zr (3.6 Å from the guest).", "guest's nearest atoms' distances, Å": {"B": [2.52, 2.52, 2.52, 2.52, 2.52, 2.52, 2.53, 2.53, 2.53, 2.53, 2.53, 2.53], "Zr": [3.15, 3.15, 3.15, 3.15, 3.15, 3.15]}, "guest's Bader charge, e": 1.37, "guest's Bader volume, Å³": 12.7, "guest's moment, μB": 0.0, "relaxation volume, Å³": -7.4, "atoms around the guest (x y z from it, Å)": "B 0.00 -1.82 1.74; B 1.57 0.91 1.74; B -1.57 -0.91 1.74; B 0.00 1.82 1.74; B 1.58 -0.91 1.74; B -1.58 0.91 1.74; B 1.54 -0.89 -1.80; B -1.54 0.89 -1.80; B 0.00 -1.78 -1.80; B 1.54 0.89 -1.80; B -1.54 -0.89 -1.80; B 0.00 1.78 -1.80; Zr 1.58 -2.73 -0.03; Zr 3.15 0.00 -0.03; Zr -1.58 2.73 -0.03; Zr -3.15 0.00 -0.03; Zr -1.58 -2.73 -0.03; Zr 1.58 2.73 -0.03"}, "the highest saddle, in r²SCAN": {"on a hop in which": "the guest moves 3.1 Å", "guest's nearest atoms' distances, Å": {"B": [2.2, 2.2, 2.22, 2.22], "Zr": [2.74, 2.8]}, "guest's Bader charge, e": 1.27, "guest's Bader volume, Å³": 14.8, "guest's moment, μB": 0.0, "relaxation volume, Å³": 0.3, "atoms around the guest (x y z from it, Å)": "B -0.78 -0.45 -2.00; B -0.78 -0.45 2.00; B 0.88 0.50 -1.98; B 0.88 0.50 1.98; Zr -2.37 -1.37 0.00; Zr 2.43 1.40 0.00; B -2.28 0.49 -1.76; B -2.28 0.49 1.77; B -0.72 -2.22 -1.77; B -0.72 -2.22 1.77; B 2.38 -0.44 -1.77; B 2.38 -0.44 1.77; B 0.81 2.28 -1.77; B 0.81 2.28 1.77"}, "path": {"about": "Energies here are r²SCAN's with the quicker settings, over form A, which is the lowest with the final ones. These hops can be repeated without end, and each round advances the guest by 1.58 Å along [1 1 0] on average.", "forms": {"A": {"energy, eV": 0.0, "form": "The guest is on a site of Zr, 0.03 Å from its centre. Empty site: Zr (3.6 Å from the guest)."}, "B": {"energy, eV": 0.04, "form": "The guest is on a site of Zr, 0.03 Å from its centre. Empty site: Zr (3.1 Å from the guest)."}, "C": {"energy, eV": 0.2, "form": "The guest is on a site of Zr, 0.01 Å from its centre. Empty site: Zr (5.5 Å from the guest)."}}, "hops": [{"from": "B", "to": "C", "in which": "an atom of Zr moves 3.09 Å", "top, eV": 6.27}, {"from": "C", "to": "B", "in which": "an atom of Zr moves 3.09 Å", "top, eV": 6.27}, {"from": "B", "to": "B", "in which": "the guest moves 3.1 Å", "top, eV": 6.59}]}, "run_times": ["r²SCAN relaxation of the perfect supercell, in our DFT code (192 atoms): 78 s on 16 vCPUs (AMD EPYC).", "r²SCAN single points at the full cutoff, on the fine mesh with a search for lower electronic states, and on the coarse mesh, in our DFT code, 2 runs (191 to 192 atoms): 706 to 953 s each on 16 vCPUs (AMD EPYC, Intel Xeon).", "single points in PBEsol, RPBE, optB86b-vdW, in our DFT code, 2 runs (191 to 192 atoms): 275 to 293 s each on 8 vCPUs (AMD EPYC, Intel Xeon).", "relaxations of a reference crystal or molecule in each functional, in our DFT code, 8 runs (1 to 36 atoms): 5 to 49 s each on 8 vCPUs (AMD EPYC).", "a search for forms and paths with the learned potential PET-OMat-S 1.0, which only proposes structures (191 atoms): 1,240 s on 8 vCPUs (AMD EPYC).", "a stretch of the search for the lowest path, which is many r²SCAN relaxations and elastic bands, in our DFT code (191 atoms): 103 s on one H100.", "r²SCAN single points at the full cutoff, on the fine mesh with a search for lower electronic states, and on the coarse mesh, in our DFT code, 5 runs (191 to 192 atoms): 30 to 37 s each on one H100.", "single points in PBEsol, RPBE, optB86b-vdW, in our DFT code, 2 runs (191 to 192 atoms): 11 to 25 s each on one H100.", "a search for single sites' forms with the learned potential PET-OMat-S 1.0, which only proposes structures, 2 runs (191 to 192 atoms): 103 to 496 s each on 4 vCPUs (Intel Xeon).", "r²SCAN relaxations of one site, in our DFT code, 2 runs (191 to 192 atoms): 77 to 292 s each on 8 vCPUs (AMD EPYC, AMD EPYC 9755)."]}